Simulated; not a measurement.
{"formula": "TiCrGe", "space_group": "Pnma", "property": "magnetic ordering temperature, exchange couplings and magnons", "method": {"name": "r²SCAN linear response, with a classical Monte Carlo", "program": "The DFT code and UppASD 6.0.2"}, "notes": ["The spins are turned slightly, with all the electrons free to relax, and the energy is mapped on E = −Σ J e·e over pairs of unit vectors, so a positive J favours parallel spins.", "The Curie–Weiss temperature is much rougher than an ordering temperature, and can have the wrong sign where couplings compete.", "A coupling's neighbours are the number of such pairs that an atom of its first site has, on average.", "The remaining notes are on the crystal's structure and ground state.", "r²SCAN puts the magnetic metals Cr, Fe and Co too low in energy beside many of their compounds, so one that has been made can seem unstable, most of all where that element is among its competing phases.", "r²SCAN can give a metal moments that are too large, or that the real one lacks, and can choose the wrong order.", "r²SCAN's large moments on Cr made several metals' volumes over 5% too large in our tests."], "caution": "Some of these results are doubtful; see the notes after them.", "values": {"neel_temperature_K": 1320, "mean_field_temperature_K": 1960, "curie_weiss_temperature_K": -1510, "model_keeps_the_order": true, "magnon_bandwidth_meV": 507, "fastest_magnon_speed_km_per_s": 160, "slowest_magnon_speed_km_per_s": 130, "mean_spins_with_what_they_induce_μB": {"Cr": 2.07}, "chief_couplings": [{"pair": "Cr–Cr", "distance_Å": 2.62, "neighbours": 2, "spins": "opposed", "J_meV": -171.3}, {"pair": "Cr–Cr", "distance_Å": 3.57, "neighbours": 2, "spins": "parallel", "J_meV": -11.5}, {"pair": "Cr–Cr", "distance_Å": 4.43, "neighbours": 2, "spins": "parallel", "J_meV": 17.8}, {"pair": "Cr–Cr", "distance_Å": 4.58, "neighbours": 4, "spins": "opposed", "J_meV": -15.4}, {"pair": "Cr–Cr", "distance_Å": 5.25, "neighbours": 2, "spins": "opposed", "J_meV": -14.2}, {"pair": "Cr–Cr", "distance_Å": 5.68, "neighbours": 4, "spins": "parallel", "J_meV": 10.6}, {"pair": "Cr–Cr", "distance_Å": 5.68, "neighbours": 2, "spins": "opposed", "J_meV": 4.2}]}, "structure": {"cell": {"a": 6.527, "b": 3.566, "c": 7.83}, "sites": [["Ti", "4c", 0.0415, 0.25, 0.1697], ["Cr", "4c", 0.1288, 0.25, 0.5589], ["Ge", "4c", 0.2494, 0.25, 0.8611]], "relaxed_in": "r²SCAN", "starting_structure": "a calculated one from the Open Quantum Materials Database"}, "ground_state": {"method": "r²SCAN", "program": "dft", "energy_above_hull_meV_per_atom": 5, "magnetic_order": "antiferromagnetic"}, "notes_on_the_results": {"notes": ["In this calculation it is a metal. The moment on Ti (0.55 μB) counts as induced, and not as a spin. Induced moments are by Hirshfeld's partitioning.", "All of one atom's couplings add up to: Cr +507 meV. In such a sum each counts as positive where it favours this order. The model fades them out between 12 and 24 Å, and each sum is of the faded ones, though the chief couplings are given whole. In the model, parallel spins lie 448 meV per spin above this order, with the structure held.", "In the model this order is stable against every small turn, so no spiral, canting or other order lies lower.", "The magnons are from linear spin-wave theory without anisotropy. The higher magnons would be broadened by the electrons' spin flips.", "The response is on a k-mesh of 500 points, with a smearing of 0.1 eV.", "A metal's distant couplings converge slowly. In our test on 142 metals of up to 16 atoms, by the force theorem, a k-mesh 1.5 times as fine, with the couplings faded out by 36 Å, changed the mean-field temperature by a median 1%. It changed those stiffnesses and magnon speeds that we would give as values by a median 3%, and one in ten by over 14%, and it reversed the order's stability against small turns in 9 of the metals."]}, "run_times": {"this_property": ["r²SCAN single point (12 atoms, 84 k-points, spin-polarised, light settings): 30 s on 4 vCPUs (Intel Xeon).", "r²SCAN single point with exchange couplings (12 atoms, 500 k-points, spin-polarised): 19 min on 16 vCPUs (Intel Xeon).", "UppASD, classical Heisenberg Monte Carlo temperature scan with the model's ground state and spin waves (4 spins and 2,528 couplings per cell, supercells of some thousands of spins): 4.7 min on 4 vCPUs (Intel Xeon).", "Together these used 5.3 vCPU-hours."]}}